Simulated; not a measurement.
{"formula": "RbCuHfSe2S", "space_group": "Cmcm", "property": "effective masses", "method": {"name": "r²SCAN without spin–orbit coupling or phonons, as the bare bands' conductivity masses, averaged over each edge's carriers at 300 K", "program": "The DFT code and BoltzTraP2 26.3.1"}, "notes": ["A carrier's mass is the harmonic mean over directions.", "The distance to the next band is the least at one k-point, among the states within 0.1 eV of the edge.", "The remaining notes are on the crystal's structure and ground state.", "r²SCAN puts Cu's and Ag's filled d levels too high, so such a compound's gap is typically 0.6 to 1.1 eV too narrow, and can close."], "caution": "Some of these results are doubtful; see the notes after them.", "structure": {"cell": {"a": 3.844, "b": 15.109, "c": 9.923}, "sites": [["Rb", "4c", 0, 0.2626, 0.25], ["Cu", "4c", 0, 0.5333, 0.25], ["Hf", "4a", 0, 0, 0], ["Se", "8f", 0, 0.3791, 0.5478], ["S", "4c", 0, 0.9472, 0.25]], "relaxed_in": "r²SCAN", "starting_structure": "a calculated one from the Open Quantum Materials Database"}, "values": {"electron_mass_mₑ": 0.62, "electron_masses_by_direction_mₑ": {"along a": 0.23, "along c": 3.5, "along b": 7.5}, "electron_density_of_states_mass_mₑ": 1.7, "effective_density_of_conduction_states_at_300_K_per_cm3": 5.5e+19, "conduction_bottom_at": "Γ", "distance_to_the_next_conduction_band_eV": 0.0, "hole_mass_mₑ": 0.59, "hole_masses_by_direction_mₑ": {"along a": 0.26, "along c": 0.88, "along b": 10}, "hole_density_of_states_mass_mₑ": 1.1, "effective_density_of_valence_states_at_300_K_per_cm3": 2.8e+19, "valence_top_at": "Γ", "distance_to_the_next_valence_band_eV": 0.3}, "ground_state": {"method": "r²SCAN", "program": "dft", "energy_above_hull_meV_per_atom": 0, "magnetic_order": "none"}, "notes_on_the_results": {"notes": ["The gap of these bands, 0.77 eV, is well under HSE06's with spin–orbit coupling, 1.33, so a light band's mass is probably too light."], "on_the_method": {"known_error": "These bands' gap is far from HSE06's, which our tests don't cover, and a light band's mass can then be off by a factor of two or more."}}, "run_times": {"this_property": ["r²SCAN single point with band energies, 5 runs (12 atoms, 80 k-points): from 9 s (bands at 64 k-points) to 22 s (bands at 320 k-points) on 16 vCPUs (AMD EPYC), summing to 79 s.", "BoltzTraP2, band interpolation and Boltzmann transport (12 atoms, 4 bands, 406 irreducible k-points): 4 s on 4 vCPUs (AMD EPYC).", "Together these used 21 vCPU-minutes."]}}